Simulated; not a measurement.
{"formula": "Li2SrNb2O7", "space_group": "I4/mmm", "property": "electronic permittivity and Born charges", "method": {"name": "HSE06 perturbation theory, with the ions held, on the structure from r²SCAN", "program": "dft", "known_error": "In our tests of HSE06 on 19 crystals without moments, the electronic permittivity was typically 2% from the measured one, and at worst 35% too low."}, "notes": ["The indices and the reflectance, at normal incidence, hold well below the gap and above the vibrations, and the polarisability is by Clausius and Mossotti's relation. A single permittivity is a mean over directions, and the single index and the reflectance follow from the mean electronic permittivity. The principal indices are listed lowest first, and the birefringence is their spread.", "Tensors have x along a and y in the plane of a and b, and a Born tensor is that of the atom at its site's listed position, with a row for each direction of the field. An element's sites are numbered in the structure's order.", "The remaining notes are on the crystal's structure and ground state.", "A measured crystal that otherwise matches it is reported with a distortion to a lower symmetry, which the calculated one lacks.", "The gap in r²SCAN is typically 20 to 30% too narrow, by our tests."], "caution": "Some of these results are doubtful; see the notes after them.", "structure": {"cell": {"a": 3.959, "c": 18.013}, "sites": [["Li", "4d", 0, 0.5, 0.25], ["Sr", "2a", 0, 0, 0], ["Nb", "4e", 0, 0, 0.3837], ["O", "2b", 0, 0, 0.5], ["O", "4e", 0, 0, 0.2801], ["O", "8g", 0, 0.5, 0.1058]], "relaxed_in": "r²SCAN", "starting_structure": "a calculated one from the Materials Project"}, "values": {"electronic_permittivity": 4.4, "refractive_index": 2.1, "principal_refractive_indices": [2.037, 2.127, 2.127], "birefringence": 0.09, "reflectance_below_the_gap": 0.126, "electronic_polarisability_Å3_per_formula_unit": 17.9, "electronic_permittivity_tensor": [[4.52, 0, 0], [0, 4.52, 0], [0, 0, 4.15]], "born_charges_e": [{"site": "Li", "mean": 1.14, "tensor": [[1.03, 0, 0], [0, 1.03, 0], [0, 0, 1.37]]}, {"site": "Sr", "mean": 2.41, "tensor": [[2.52, 0, 0], [0, 2.52, 0], [0, 0, 2.18]]}, {"site": "Nb", "mean": 7.69, "tensor": [[8.2, 0, 0], [0, 8.2, 0], [0, 0, 6.68]]}, {"site": "O1", "mean": -2.91, "tensor": [[-2.05, 0, 0], [0, -2.05, 0], [0, 0, -4.63]]}, {"site": "O2", "mean": -2.32, "tensor": [[-1.53, 0, 0], [0, -1.53, 0], [0, 0, -3.89]]}, {"site": "O3", "mean": -3.13, "tensor": [[-6.26, 0, 0], [0, -1.67, 0], [0, 0, -1.46]]}]}, "ground_state": {"method": "r²SCAN", "program": "dft", "energy_above_hull_meV_per_atom": 11, "magnetic_order": "none"}, "notes_on_the_results": {"notes": ["The structure's stability wasn't tested in HSE06. In r²SCAN a vibration at Γ is imaginary, at 79i cm⁻¹."]}, "run_times": {"this_property": ["HSE06 single point (12 atoms, 49 k-points): 8 s on 16 vCPUs (AMD EPYC).", "HSE06 DFPT permittivity and Born charges with their ground state (12 atoms, 49 k-points, further k-points of its own for the field's response): 51 s on 16 vCPUs (AMD EPYC).", "Together these used 16 vCPU-minutes."]}}